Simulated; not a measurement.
{"material": "amorphous Hf₈₉Y₁₁ oxide", "nominal_atomic_percent": {"Hf": 30.22, "O": 66.04, "Y": 3.74}, "how_its_cells_were_made": "The learned potential PET-MAD-S 1.6 cooled 6 melts of about 101 atoms (starting temperature 4300 to 4500 K) at 96 to 280 K/ps, with its pressure corrected to DFT's, to 45% of their starting temperature, and then to 300 K in a few ps. VASP, in r²SCAN+rVV10 without spin, then relaxed each glass's atoms and volume at 0 K. Springs kept the hot anions from pairing. So fast a quench leaves more disorder than a real glass has, and the composition may really crystallise or unmix.", "cell": "Number 1 of 6. One cell's values scatter about the glass's.", "atoms_in_the_cell": {"Hf": 30, "O": 66, "Y": 4}, "structure": {"method": "A learned potential's quench, last relaxed in r²SCAN+rVV10 by our DFT code.", "cubic_cell_side_angstrom": 10.759, "positions_angstrom": {"Hf": [[8.76, 7.05, 9.5], [0.73, 3.48, 5.64], [9.74, 7.15, 2.4], [6.71, 1.83, 7.85], [6.22, 5.52, 7.22], [4.67, 8.56, 4.73], [1.1, 4.4, 0.21], [9.75, 6.76, 5.64], [4.02, 1.57, 10.54], [2.76, 7.14, 2.06], [6.12, 7.2, 1.33], [6.92, 5.98, 4.01], [3.2, 9.46, 9.14], [6.04, 0.91, 4.9], [6.9, 8.75, 7.17], [3.27, 5.48, 5.39], [1.02, 6.39, 8.24], [6.17, 0.37, 1.84], [8.46, 3.54, 5.55], [9.33, 4.13, 8.74], [6.58, 9.51, 10.0], [6.58, 3.88, 10.62], [10.18, 9.53, 7.6], [1.17, 1.38, 1.49], [3.22, 0.31, 3.58], [1.04, 1.21, 8.83], [9.08, 1.55, 10.74], [9.52, 3.57, 2.59], [1.5, 8.77, 5.11], [0.24, 9.0, 0.36]], "O": [[7.8, 4.01, 3.66], [7.72, 6.31, 2.14], [6.47, 9.21, 1.37], [1.43, 5.3, 6.46], [0.97, 7.37, 1.32], [10.52, 2.91, 9.88], [5.51, 2.32, 1.07], [10.03, 2.44, 4.44], [5.43, 7.34, 3.3], [4.61, 1.86, 3.79], [7.54, 0.37, 0.25], [2.82, 8.8, 3.28], [5.56, 5.04, 1.21], [3.18, 10.14, 5.36], [5.14, 8.78, 8.63], [3.2, 1.08, 1.66], [9.69, 6.01, 7.67], [3.2, 0.85, 8.78], [4.16, 7.47, 0.7], [5.16, 1.83, 6.52], [5.85, 7.27, 5.91], [0.05, 10.12, 5.6], [0.35, 7.43, 4.11], [0.96, 3.26, 1.99], [10.66, 8.13, 9.18], [5.7, 5.08, 9.18], [8.56, 7.34, 4.11], [5.08, 10.2, 3.36], [5.23, 4.85, 4.52], [7.27, 6.94, 7.99], [4.85, 10.55, 10.63], [7.85, 5.56, 5.77], [1.45, 2.32, 7.23], [6.74, 10.69, 8.18], [2.78, 5.18, 0.89], [0.56, 7.82, 6.69], [1.24, 0.58, 3.35], [2.69, 3.48, 5.1], [9.9, 0.61, 8.38], [10.13, 4.86, 4.77], [8.26, 3.17, 1.02], [2.62, 7.51, 8.78], [9.85, 1.54, 1.94], [9.91, 3.38, 6.97], [8.33, 9.04, 8.89], [2.2, 9.5, 0.06], [8.09, 5.14, 9.96], [3.0, 5.68, 3.39], [7.95, 2.57, 9.35], [3.12, 7.5, 5.6], [10.62, 5.56, 9.81], [5.24, 2.58, 9.2], [6.01, 9.83, 5.67], [7.43, 0.73, 3.33], [1.41, 10.06, 8.14], [0.13, 0.36, 10.75], [8.75, 8.59, 6.39], [7.66, 1.65, 5.91], [7.33, 3.81, 7.33], [6.84, 7.51, 10.31], [10.25, 5.24, 1.78], [2.15, 4.8, 9.11], [2.08, 2.36, 10.5], [4.24, 5.0, 7.09], [10.21, 9.37, 2.25], [9.27, 7.81, 0.54]], "Y": [[9.74, 0.18, 3.79], [4.28, 3.9, 2.73], [3.88, 5.98, 9.81], [3.55, 2.89, 7.43]]}}, "density": {"method": "The volume that VASP's r²SCAN+rVV10 gave after the learned potential's quench.", "known_error": "It was 4% from the measured density (root mean square) in 45 oxide glasses and dense films.", "g_per_cm3": 9.02}, "thermal_conductivity": {"method": "Calculated by the harmonic theory of Allen and Feldman, in r²SCAN+rVV10 without spin, by our plane-wave PAW DFT code. That relaxed the cell's atoms again at its volume, to 0.003 eV/Å, and found its force constants by perturbation theory, at 500 eV and Γ. They were interpolated to 4×4×4 wavevectors, with the long-ranged forces of the Born charges. A mode's diffusivity sums its couplings to the others by the heat flux, and we gave that sum's delta function a Gaussian's standard deviation of 1.1 meV, which is four spacings of the lower half of the modes. The modes have Bose–Einstein statistics, and the structure is frozen at every temperature. Anharmonicity, the long free paths of sound waves, any electrons' heat and a film's interfaces are left out.", "known_error": "It usually reads low, and it failed its check on films. For about 55 bulk oxide glasses at room temperature, it gave a median 0.8 of the measured value, and 0.65 to 1.1 for eight in ten. About a quarter of those were measured as diffusivities, which we multiplied by our own heat capacities. For 19 oxide and nitride films the median was 0.8 too, but that range was 0.5 to 1.6, and it predicted the changes between one laboratory's films no better than assuming none. In–Zn and In–Ga–Zn oxides read 0.45 to 0.75, and no oxide of Hf or Zr could be checked. Other temperatures are nearly unchecked, and the cold values can be much lower still, as Si₃N₄'s was at 100 K.", "at_300_k_w_per_m_k": 0.835, "along_x_y_and_z_at_300_k_w_per_m_k": [0.853, 0.774, 0.877], "by_temperature_w_per_m_k": {"100 K": 0.409, "150 K": 0.565, "200 K": 0.685, "250 K": 0.772, "300 K": 0.835, "400 K": 0.913, "500 K": 0.956, "600 K": 0.982}}, "dielectric_response": {"method": "Perturbation theory in r²SCAN+rVV10 by our DFT code, on a shifted 2×2×2 mesh, with the ions' part from the harmonic modes at Γ. One soft mode can dominate that part in a cell.", "known_error": "These weren't themselves checked against measurements. In 356 oxide cells both constants were a median 2% above those of a method in VASP, whose static constant erred by about 25% against measured oxides. That one was 1.6 to 1.8 times too high for five of nine films with much La or Zr, and only 0.4 to 0.6 of the four highest measured constants, those of Nb₂O₅, SrTa₂O₆, LaLuO₃ and a bismuth borate.", "electronic_dielectric_constant": 4.34, "static_dielectric_constant": 18.5, "mean_born_charges_e": {"Hf": 4.92, "O": -2.48, "Y": 3.98}}, "notes_on_the_results": {"remarks": ["1 of the 6 melts showed Bragg peaks at first, and ended amorphous only when cooled again, faster."]}, "run_times": ["r²SCAN+rVV10 relaxation, perturbation theory with a field and Allen–Feldman sums in our DFT code (100 atoms): 980 s on 16 vCPUs (AMD EPYC)."]}